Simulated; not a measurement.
{"material": "amorphous Hf₆₄Al₁₈Zr₁₈ oxide", "nominal_atomic_percent": {"Al": 6.19, "Hf": 21.99, "O": 65.64, "Zr": 6.19}, "how_its_cells_were_made": "The learned potential PET-MAD-S 1.6 cooled 6 melts of about 99 atoms (starting temperature 3700 to 4300 K) at 82 to 96 K/ps, with its pressure corrected to DFT's, to 45% of their starting temperature, and then to 300 K in a few ps. VASP, in r²SCAN+rVV10 without spin, then relaxed each glass's atoms and volume at 0 K. Springs kept the hot anions from pairing. So fast a quench leaves more disorder than a real glass has, and the composition may really crystallise or unmix.", "cell": "Number 5 of 6. One cell's values scatter about the glass's.", "atoms_in_the_cell": {"Al": 6, "Hf": 22, "O": 65, "Zr": 6}, "structure": {"method": "A learned potential's quench, last relaxed in r²SCAN+rVV10 by our DFT code.", "cubic_cell_side_angstrom": 10.533, "positions_angstrom": {"Al": [[8.31, 7.86, 0.03], [8.02, 4.36, 1.24], [1.85, 3.5, 2.83], [3.61, 8.89, 7.69], [5.85, 0.33, 3.94], [1.91, 3.45, 5.67]], "Hf": [[5.96, 8.15, 4.96], [1.21, 8.22, 3.41], [8.8, 5.14, 9.0], [0.47, 2.8, 0.03], [5.75, 5.82, 0.07], [8.93, 9.77, 5.68], [4.33, 8.1, 2.07], [0.52, 7.42, 8.16], [10.31, 5.35, 5.42], [5.72, 2.75, 9.21], [4.99, 10.17, 10.17], [9.99, 10.41, 8.89], [9.33, 2.35, 6.97], [0.41, 0.72, 3.43], [5.08, 5.04, 3.29], [2.47, 1.2, 8.29], [0.73, 6.13, 0.77], [1.88, 9.65, 0.46], [4.97, 2.35, 1.97], [8.14, 0.24, 1.01], [6.25, 7.2, 7.75], [3.17, 0.71, 5.15]], "O": [[3.71, 9.91, 1.29], [2.76, 10.22, 6.86], [4.71, 6.42, 8.88], [4.38, 5.14, 5.15], [1.51, 4.43, 1.29], [5.42, 9.28, 3.31], [2.16, 7.73, 1.4], [8.47, 9.46, 9.81], [10.36, 7.01, 2.4], [9.46, 1.31, 10.44], [3.15, 9.76, 9.27], [4.81, 3.85, 7.66], [9.7, 4.52, 0.38], [7.69, 6.16, 1.25], [1.83, 2.15, 4.28], [1.5, 4.63, 4.25], [5.05, 10.33, 5.61], [7.83, 8.62, 4.35], [8.69, 3.62, 2.64], [7.22, 0.66, 5.09], [0.96, 7.03, 5.18], [4.74, 1.12, 8.34], [4.57, 4.2, 10.14], [8.52, 0.45, 7.46], [9.74, 6.87, 9.93], [7.28, 6.94, 9.47], [6.15, 4.06, 1.75], [9.7, 1.23, 5.11], [0.63, 9.82, 1.96], [0.48, 1.17, 7.66], [1.64, 6.04, 9.48], [5.56, 8.33, 0.46], [4.42, 1.32, 3.65], [2.32, 4.92, 6.79], [2.08, 3.13, 9.22], [6.63, 1.17, 2.46], [0.93, 2.16, 1.95], [8.25, 8.77, 1.59], [1.32, 0.86, 10.05], [2.12, 10.03, 4.01], [6.11, 6.85, 3.35], [6.91, 2.37, 7.5], [10.29, 9.32, 4.3], [9.67, 3.37, 8.67], [8.83, 5.92, 4.37], [7.14, 8.86, 6.68], [6.45, 6.37, 5.9], [2.37, 7.59, 7.48], [5.38, 9.18, 8.34], [4.42, 1.68, 0.24], [9.9, 5.94, 7.36], [8.29, 3.56, 5.67], [7.24, 4.11, 10.11], [3.23, 7.47, 3.83], [7.22, 5.19, 7.78], [9.08, 0.92, 2.67], [4.49, 7.82, 6.43], [4.46, 6.12, 1.56], [6.68, 0.85, 10.18], [3.63, 3.67, 2.7], [6.18, 3.49, 4.24], [0.24, 3.5, 6.15], [2.88, 2.24, 6.54], [10.03, 8.92, 7.24], [0.67, 8.88, 9.57]], "Zr": [[6.35, 0.3, 7.17], [6.25, 4.26, 6.24], [2.95, 6.54, 5.68], [8.3, 7.21, 2.98], [8.07, 2.36, 3.94], [3.16, 4.82, 8.71]]}}, "density": {"method": "The volume that VASP's r²SCAN+rVV10 gave after the learned potential's quench.", "known_error": "It was 4% from the measured density (root mean square) in 45 oxide glasses and dense films.", "g_per_cm3": 8.07}, "thermal_conductivity": {"method": "Calculated by the harmonic theory of Allen and Feldman, in r²SCAN+rVV10 without spin, by our plane-wave PAW DFT code. That relaxed the cell's atoms again at its volume, to 0.003 eV/Å, and found its force constants by perturbation theory, at 500 eV and Γ. They were interpolated to 4×4×4 wavevectors, with the long-ranged forces of the Born charges. A mode's diffusivity sums its couplings to the others by the heat flux, and we gave that sum's delta function a Gaussian's standard deviation of 1.2 meV, which is four spacings of the lower half of the modes. The modes have Bose–Einstein statistics, and the structure is frozen at every temperature. Anharmonicity, the long free paths of sound waves, any electrons' heat and a film's interfaces are left out.", "known_error": "It usually reads low, and it failed its check on films. For about 55 bulk oxide glasses at room temperature, it gave a median 0.8 of the measured value, and 0.65 to 1.1 for eight in ten. About a quarter of those were measured as diffusivities, which we multiplied by our own heat capacities. For 19 oxide and nitride films the median was 0.8 too, but that range was 0.5 to 1.6, and it predicted the changes between one laboratory's films no better than assuming none. In–Zn and In–Ga–Zn oxides read 0.45 to 0.75, and no oxide of Hf or Zr could be checked. Other temperatures are nearly unchecked, and the cold values can be much lower still, as Si₃N₄'s was at 100 K.", "at_300_k_w_per_m_k": 0.891, "along_x_y_and_z_at_300_k_w_per_m_k": [0.812, 0.898, 0.962], "by_temperature_w_per_m_k": {"100 K": 0.408, "150 K": 0.585, "200 K": 0.72, "250 K": 0.82, "300 K": 0.891, "400 K": 0.98, "500 K": 1.03, "600 K": 1.06}}, "dielectric_response": {"method": "Perturbation theory in r²SCAN+rVV10 by our DFT code, on a shifted 2×2×2 mesh, with the ions' part from the harmonic modes at Γ. One soft mode can dominate that part in a cell.", "known_error": "These weren't themselves checked against measurements. In 356 oxide cells both constants were a median 2% above those of a method in VASP, whose static constant erred by about 25% against measured oxides. That one was 1.6 to 1.8 times too high for five of nine films with much La or Zr, and only 0.4 to 0.6 of the four highest measured constants, those of Nb₂O₅, SrTa₂O₆, LaLuO₃ and a bismuth borate.", "electronic_dielectric_constant": 4.3, "static_dielectric_constant": 18.3, "mean_born_charges_e": {"Al": 3.07, "Hf": 4.96, "O": -2.44, "Zr": 5.14}}, "run_times": ["r²SCAN+rVV10 relaxation, perturbation theory with a field and Allen–Feldman sums in our DFT code (99 atoms): 742 s on 16 vCPUs (AMD EPYC)."]}